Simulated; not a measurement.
{"formula": "ScWN3", "space_group": "P2_1/m", "property": "point defect", "of": {"defect": "interstitial Sc"}, "method": {"name": "r²SCAN supercell at one k-point, searched from several starting structures in PBEsol, relaxed in VASP, given its energies by single points in our DFT code, corrected for its size, and set against HSE06's band edges", "program": "VASP 6.6.1 for the supercells' structures, with our DFT code for their energies, our DFT code for the band edges and the permittivity, and pydefect 0.10.1 for the correction", "known_error": "This sort of defect wasn't checked systematically, but donors' levels deeper than 0.1 eV were 0.4 eV from measured ones on average, and anion vacancies' 0.6 eV; formation energies were 0.5 eV off for Schottky and Frenkel pairs, nearly all in halides, and a like calculation of neutral oxygen vacancies was 0.8 eV off. All those tests but the oxygen vacancies' had VASP's energies for the supercells, and not our DFT code's. The cells weren't relaxed again in our DFT code, which would usually change the energies only slightly. A capture's relaxation and emission peak are more sensitive to that."}, "notes": ["Charges from +3 to +1 were calculated, in a supercell of 80 atoms whose images lie 10.6 Å apart. There, at one mean-value k-point, away from Γ, VASP relaxed eight defect structures with PBEsol, and then, with r²SCAN, the best at each charge that the defect held. A relaxation stops, often at its first step in the second functional, once it is predicted to gain under 4 meV more in the first or 8 meV in the second, and that gain is counted. One that runs out of steps may have up to 50 meV left. The size correction (after Kumagai and Oba) uses a static permittivity of 14 to 24 by axis.", "By these energies the crystal can't form from N₂ at 1000 K and 1 bar (−1.03 eV for N), so, of the growths that its competing phases allow, the one that needs the least of that gas is taken, whether or not it is the best. These energies put the crystal 3 meV per atom above its competing phases of other formulas, which is within the functional's error, so it is taken as level with them, which narrows the chemical potentials' range or fixes them. From its element at 0 K, whatever else that would form, it costs 4.36 eV less.", "Where Sc has a partly filled d or f shell, its levels are less sure, since r²SCAN misplaces such a shell.", "The remaining notes are on the crystal's structure and ground state.", "The gap in r²SCAN is typically 20 to 30% too narrow, by our tests."], "caution": "Some of these results are doubtful; see the notes after them.", "structure": {"cell": {"a": 5.319, "b": 3.466, "c": 7.907, "beta": 107.91}, "sites": [["Sc", "2e", 0.0291, 0.25, 0.3276], ["W", "2e", 0.4823, 0.25, 0.8165], ["N", "2e", 0.2062, 0.25, 0.606], ["N", "2e", 0.6291, 0.25, 0.1129], ["N", "2e", 0.783, 0.25, 0.759]], "relaxed_in": "r²SCAN", "starting_structure": "a calculated one from the Open Quantum Materials Database"}, "values": {"host_band_gap_eV": 2.58, "stable_charges": [3, 2, 1, 0], "further_charges_may_be_stable": true, "transition_levels": [{"charges": "+3/+2", "above_valence_band_eV": 1.73, "below_conduction_band_eV": 0.86}, {"charges": "+2/+1", "above_valence_band_eV": null, "below_conduction_band_eV": null}, {"charges": "+1/0", "above_valence_band_eV": null, "below_conduction_band_eV": null}], "formation_energy_with_fermi_level_at_valence_band_top_eV": {"+3": -3.54, "+2": -1.81, "+1": null, "0": null}, "formation_energy_with_fermi_level_in_mid_gap_eV": 0.34, "growth_for_these_energies": {"chemical_potentials_from_elements_at_0_K_eV": {"Sc": -4.36}, "in_equilibrium_with": ["solid ScN from the Materials Project"]}, "unpaired_electrons": {"+3": 0, "+2": 1, "+1": 0}, "capture_of_a_carrier": {"charge_before": 2, "captures": "hole", "zero_phonon_line_eV": 1.73, "relaxation_energy_eV": 0.26, "mean_phonon_energy_meV": 72, "huang_rhys_factor": null, "classical_barrier_to_nonradiative_capture_eV": null, "emission_peak_if_radiative_eV": 1.47, "emission_width_at_300_K_eV": 0.34}}, "ground_state": {"method": "r²SCAN", "program": "our DFT code", "energy_above_hull_meV_per_atom": 4, "magnetic_order": "none"}, "notes_on_the_results": {"notes": ["Aligned by the mean electrostatic potential, HSE06's valence-band top lies 0.43 eV below r²SCAN's, and its conduction-band bottom 0.34 eV above r²SCAN's, whose gap is 1.81 eV with the supercell's settings. These values leave out spin–orbit coupling, which hardly changes the ground state's gap. Unless it is said below, a deep level stays put while those edges move, so its depth changes by that edge's shift.", "The formation energies and levels are from single points in our DFT code with r²SCAN, at the same k-point, on the structures that VASP relaxed: the perfect cell's and the defect's at charges of +3, +2 and +1. The elements' energies are our DFT code's too, as the chemical potentials are. The structures, the spins, the orbitals that decide which states count, the band masses and the relaxation that follows a capture are VASP's. So are r²SCAN's own gap and band edges above.", "The level (+1/0) isn't settled: at a charge of 0, its electron might trap itself in so polar a crystal, and no distortion that would trap it was calculated. It isn't known whether the defect can turn negative. It isn't clear whether one of its orbitals shifts with a band edge from r²SCAN to HSE06, which leaves its level (+2/+1) unsettled.", "At a charge of +3, it has 6 N at 2.13 to 2.49 Å. At a charge of +2, with one unpaired electron and 58% of the atoms' spin on one Sc and three W, it has 6 N at 2.14 to 2.47 Å. At a charge of +1, it has 6 N at 2.15 to 2.46 Å.", "At a charge of +2 the defect can capture a hole from the valence-band top, which frees 1.73 eV. The atoms then move, by 1.0 amu^½ Å in mass-weighted distance, and give 0.26 eV to phonons, so the emission peaks at 1.47 eV. Of that relaxation, 0.15 eV is the correction for the cell's size, mostly for the ions' polarisation beyond it. The motion and its forces are only those within the cell. By the forces that set off that motion, the phonons' mean energy is 72 meV. That makes the band 0.32 eV wide at half its height in the cold, and 0.34 eV at 300 K. The classical barrier to capture and the Huang–Rhys factor are too sensitive to the small forces that were left on the initial structure to be given. Any error in HSE06's gap passes into these energies. Stiff modes rule the phonons' mean energy, so a Huang–Rhys factor made from it would be a lower bound. In our tests in GaN, this method's emission peaks were 0.15 to 0.9 eV too low.", "These further numbers aren't settled. With a calculated band mass of 0.72 free-electron masses, a hydrogen-like model would bind the electron at a charge of 0 by roughly 0.026 eV.", "These numbers aren't settled, and are only for information. With the Fermi level at the valence-band top, the formation energy came out at 0.17 eV at a charge of +1 and 2.72 eV or less at 0. A bound isn't a run's energy, but that of the next charge with a weakly bound carrier added. Counted from the valence-band top, the runs put the level (+2/+1) at 1.98 eV.", "With the Fermi level less than 1.18 eV above the valence-band top its energy is below zero, so it would form until it had pushed the Fermi level back.", "Each charge's spin was chosen at a k-point that splits degenerate levels, and in PBEsol unless another came close there, so a higher one may be the true one. Only its likeliest places were calculated, so a lower one may have been missed. Only the nearest neighbours are listed, so longer bonds may be left out. HSE06 often makes so wide a gap too narrow, by a few tenths of an eV or, in the widest, by over 2 eV, so levels may lie further from one edge or both than is given, and one just inside the true gap may be missed. The edges' error also passes into the formation energies of charged states, and of those with a shallow or localised carrier."]}, "run_times": {"this_property": ["Our DFT code, r²SCAN single point (10 atoms, 72 k-points): 7 s on 4 vCPUs (AMD EPYC).", "Our DFT code, HSE06 single point with band energies (10 atoms, 72 k-points, bands at 4 k-points): 72 s on 16 vCPUs (AMD EPYC).", "Our DFT code, r²SCAN single point with band energies (10 atoms, 150 k-points, bands at 4 k-points): 8 s on 4 vCPUs (AMD EPYC).", "Our DFT code, r²SCAN DFPT Γ-point phonons, permittivity and Born charges with their ground state (10 atoms, 120 k-points, further k-points of its own for the field's response): 31 s on 16 vCPUs (AMD EPYC).", "pydefect, finite-size charge corrections, 13 runs: 2 to 3 s each on 4 vCPUs, summing to 29 s.", "Our DFT code, r²SCAN single point, 4 runs (1 k-point): from 32 s (80 atoms) to 61 s (81 atoms, spin-polarised, charged cell) on 4 vCPUs (Intel Xeon), summing to 3.1 min.", "Its runs, timed or not, include those on the perfect crystal, and any on an element, but not those behind its hull of competing phases."]}}